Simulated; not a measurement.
{"material": "amorphous B₀.₉Si₀.₁O₁.₅₅ on GaN", "family": "amorphous insulators on GaN and silicon carbide", "design": {"channel": "GaN", "host": "B", "guest": "Si", "share": 0.1, "nitrogen": 0}, "what": "one cell of amorphous B₀.₉Si₀.₁O₁.₅₅", "formula": "B46O79Si5", "method": "Quenched from the melt with the learned potential PET-MAD, which also gave the vibrations, and relaxed with its cell in r²SCAN (our DFT code). The gap with vibrations is from one snapshot, so its difference from the gap at rest is noisy. A gap is at Γ. It passes over one filled level for every 20 anions, and up to as many empty ones that are spread over fewer than ten atoms. The optical permittivity is from r²SCAN in VASP.", "check_against_measurements": {"summary": "Barriers for holes were compared with 18 photoemission values from three groups, mostly of simple oxides on GaN. A change of insulator within one group's values was 0.63 eV off, against 1.03 eV for predicting no change, but among the metal oxides alone it was hardly better than predicting no change. Barriers for electrons failed the same check (1.6 eV off, no better than no change), and oxynitrides, the interface's own dipole and the other properties are unchecked.", "properties": {"barrier for holes": {"bar": "missed, with an error in a change of 0.63 eV, where 0.5 was allowed and predicting no change gives 1.03", "least_change_taken_as_resolved": "0.65 eV"}}, "failed": {"barrier for electrons": "an error in a change of 1.63 eV, against a bar of 0.50 and 1.60 for predicting no change"}}, "known_limit": "Against 12 measured cases on GaN and SiC, ten of this method's conduction edges were within about 0.8 eV, as often high as low. MgO's was about 3 eV too low, and that of an oxide of Al and Ti 1.5 eV too high. So a change in the barrier for electrons between insulators was no better than predicting none.", "caveats": ["By our own rule, a cell is partly crystallised if its cations' strongest Bragg peak is over half a perfect crystal's. Glassy ones have 0.15 to 0.4 of it, and some lie between.", "The hybrid's gaps of these glasses can miss those of real films by about 2 eV either way. Silica's is 9.9 eV against a measured 8.9 (Afanas'ev and Stesmans, 2000), and MgO's barriers on GaN are 2.3 eV for holes and 0.1 for electrons, against a measured 1.2 and 2.8 (Supardan and colleagues, 2019)."], "quench_ps": 13.8, "partly_crystallised": false, "density_g_cm3": 1.532, "optical_permittivity_zz": 1.917, "gap_ev": {"r2scan": 6.683, "hse06": 7.689, "dielectric_dependent_pbe0": 11.126, "dielectric_dependent_pbe0_with_vibrations": 10.665}, "cations": {"B": {"anions_around": 2.978, "median_bond_angstrom": 1.365}, "Si": {"anions_around": 4.0, "median_bond_angstrom": 1.614}}, "largest_force_left_ev_angstrom": 0.041, "structure_from_learned_potential": {"lattice_angstrom": [[12.581, 0.0, 0.0], [0.0, 12.581, 0.0], [0.0, 0.0, 12.581]], "sites_fractional": [["B", 0.9929, 0.9229, 0.5814], ["B", 0.509, 0.5343, 0.2455], ["B", 0.434, 0.0799, 0.4978], ["O", 0.0879, 0.5319, 0.0925], ["O", 0.6367, 0.5031, 0.4949], ["B", 0.1364, 0.7398, 0.348], ["B", 0.394, 0.4416, 0.6403], ["B", 0.2288, 0.4932, 0.913], ["O", 0.088, 0.9759, 0.5866], ["O", 0.4286, 0.1628, 0.8986], ["O", 0.8121, 0.391, 0.882], ["B", 0.331, 0.6217, 0.558], ["O", 0.4989, 0.9959, 0.9603], ["O", 0.4069, 0.656, 0.4854], ["O", 0.0119, 0.1965, 0.6869], ["O", 0.7983, 0.2703, 0.307], ["O", 0.2333, 0.6145, 0.1772], ["B", 0.4197, 0.5921, 0.3999], ["B", 0.7321, 0.3482, 0.2727], ["O", 0.3468, 0.5362, 0.6204], ["B", 0.0726, 0.3926, 0.8441], ["O", 0.3031, 0.469, 0.8384], ["O", 0.8233, 0.5958, 0.8534], ["O", 0.112, 0.2911, 0.8511], ["O", 0.9777, 0.4131, 0.7964], ["B", 0.4811, 0.0701, 0.8836], ["O", 0.909, 0.124, 0.3257], ["O", 0.388, 0.358, 0.5716], ["O", 0.9059, 0.7612, 0.8087], ["Si", 0.7107, 0.7981, 0.5681], ["O", 0.9889, 0.7947, 0.0257], ["O", 0.5897, 0.5436, 0.1754], ["O", 0.1689, 0.8382, 0.0437], ["B", 0.0671, 0.2458, 0.195], ["O", 0.3863, 0.3054, 0.0124], ["O", 0.7299, 0.3805, 0.1704], ["B", 0.8633, 0.0374, 0.2794], ["O", 0.8423, 0.9454, 0.3306], ["O", 0.1255, 0.4758, 0.8869], ["B", 0.3639, 0.2071, 0.975], ["B", 0.8486, 0.3444, 0.5068], ["O", 0.881, 0.0339, 0.9941], ["B", 0.8484, 0.6981, 0.8761], ["B", 0.435, 0.9363, 0.024], ["O", 0.4406, 0.4486, 0.2381], ["O", 0.9663, 0.5784, 0.3768], ["O", 0.4152, 0.1846, 0.5142], ["B", 0.4408, 0.9371, 0.3747], ["B", 0.8498, 0.9108, 0.4335], ["B", 0.3697, 0.2519, 0.5849], ["O", 0.8365, 0.0504, 0.1738], ["B", 0.8897, 0.5275, 0.4331], ["Si", 0.2205, 0.1236, 0.1211], ["B", 0.8856, 0.8049, 0.7119], ["O", 0.4034, 0.888, 0.2878], ["B", 0.6109, 0.0711, 0.7297], ["O", 0.6127, 0.8769, 0.5959], ["O", 0.4994, 0.023, 0.5649], ["B", 0.4136, 0.8448, 0.1911], ["O", 0.2374, 0.7478, 0.3078], ["O", 0.0011, 0.1162, 0.8782], ["O", 0.3579, 0.7557, 0.1626], ["O", 0.1425, 0.3079, 0.2433], ["Si", 0.8156, 0.5037, 0.9448], ["O", 0.4755, 0.4422, 0.9162], ["B", 0.3654, 0.4313, 0.3149], ["O", 0.1828, 0.1135, 0.7649], ["B", 0.9789, 0.0381, 0.9486], ["B", 0.1938, 0.9589, 0.5886], ["O", 0.7861, 0.7957, 0.6715], ["B", 0.2424, 0.9179, 0.0553], ["B", 0.986, 0.6279, 0.2833], ["O", 0.4499, 0.429, 0.7332], ["O", 0.2827, 0.1828, 0.2178], ["O", 0.7059, 0.5113, 0.0097], ["O", 0.24, 0.8628, 0.5676], ["O", 0.1216, 0.768, 0.4519], ["O", 0.835, 0.88, 0.0947], ["O", 0.9061, 0.2645, 0.5512], ["O", 0.4003, 0.0338, 0.4045], ["B", 0.9221, 0.2487, 0.6565], ["O", 0.0556, 0.7111, 0.2811], ["O", 0.9682, 0.8578, 0.6647], ["O", 0.9633, 0.27, 0.2149], ["O", 0.3511, 0.5065, 0.3919], ["O", 0.2627, 0.0416, 0.61], ["Si", 0.6444, 0.4514, 0.1035], ["B", 0.8911, 0.2217, 0.2788], ["O", 0.309, 0.3404, 0.318], ["O", 0.6954, 0.0902, 0.686], ["B", 0.5428, 0.9281, 0.5324], ["B", 0.7023, 0.5894, 0.5045], ["B", 0.2015, 0.7698, 0.5273], ["O", 0.6642, 0.3964, 0.3447], ["O", 0.4748, 0.896, 0.116], ["O", 0.517, 0.8876, 0.4346], ["B", 0.8804, 0.3628, 0.8033], ["B", 0.4734, 0.3713, 0.9969], ["O", 0.6639, 0.6803, 0.547], ["O", 0.2247, 0.9956, 0.1307], ["O", 0.7407, 0.3473, 0.5121], ["O", 0.9316, 0.9449, 0.4954], ["O", 0.0577, 0.9662, 0.9719], ["O", 0.557, 0.3653, 0.0639], ["O", 0.8059, 0.5871, 0.4688], ["O", 0.8519, 0.29, 0.7298], ["O", 0.3315, 0.9175, 0.9945], ["B", 0.4089, 0.4488, 0.8308], ["B", 0.2466, 0.2772, 0.2585], ["O", 0.9173, 0.5128, 0.0227], ["O", 0.3022, 0.2183, 0.6645], ["B", 0.9813, 0.5484, 0.1023], ["O", 0.5244, 0.0528, 0.7846], ["O", 0.9377, 0.5936, 0.1914], ["B", 0.275, 0.7065, 0.214], ["O", 0.9059, 0.423, 0.4562], ["B", 0.8804, 0.8059, 0.0302], ["B", 0.2487, 0.1246, 0.679], ["B", 0.1906, 0.5644, 0.091], ["B", 0.8503, 0.9867, 0.088], ["O", 0.2759, 0.1537, 0.009], ["O", 0.0965, 0.1638, 0.1287], ["O", 0.2386, 0.6766, 0.5678], ["O", 0.7744, 0.8402, 0.465], ["O", 0.4947, 0.6101, 0.323], ["B", 0.0682, 0.8666, 0.015], ["O", 0.2561, 0.5403, 0.0072], ["B", 0.6795, 0.4126, 0.4511], ["O", 0.8196, 0.7372, 0.9741], ["Si", 0.0769, 0.1789, 0.7966]]}, "structure_after_r2scan": {"lattice_angstrom": [[12.567, -0.124, 0.492], [-0.124, 12.65, 0.202], [0.492, 0.202, 12.991]], "sites_fractional": [["B", 0.9802, 0.9295, 0.5566], ["B", 0.4914, 0.5205, 0.2463], ["B", 0.4323, 0.0681, 0.4878], ["O", 0.0975, 0.5869, 0.0689], ["O", 0.6501, 0.5044, 0.4958], ["B", 0.1361, 0.7279, 0.3552], ["B", 0.3678, 0.4158, 0.6414], ["B", 0.2382, 0.4538, 0.9531], ["O", 0.0844, 0.9645, 0.5488], ["O", 0.4804, 0.1728, 0.9028], ["O", 0.8331, 0.4442, 0.8907], ["B", 0.2908, 0.585, 0.5633], ["O", 0.5157, 0.9904, 0.9436], ["O", 0.3641, 0.6156, 0.4825], ["O", 0.0116, 0.2212, 0.692], ["O", 0.8325, 0.3343, 0.2796], ["O", 0.2417, 0.6272, 0.1717], ["B", 0.3877, 0.5553, 0.4003], ["B", 0.7408, 0.3819, 0.2589], ["O", 0.3025, 0.4978, 0.6234], ["B", 0.096, 0.3413, 0.895], ["O", 0.2935, 0.4539, 0.8577], ["O", 0.8284, 0.6482, 0.8657], ["O", 0.1255, 0.2459, 0.8585], ["O", 0.0109, 0.3943, 0.8637], ["B", 0.5293, 0.0798, 0.8849], ["O", 0.8743, 0.1594, 0.3214], ["O", 0.3802, 0.3343, 0.5757], ["O", 0.8694, 0.8256, 0.8082], ["Si", 0.6995, 0.7985, 0.5704], ["O", 0.984, 0.8054, 0.0234], ["O", 0.5693, 0.549, 0.1725], ["O", 0.1681, 0.8444, 0.006], ["B", 0.0841, 0.2314, 0.1802], ["O", 0.4034, 0.3072, 0.0018], ["O", 0.7149, 0.396, 0.1603], ["B", 0.8386, 0.0673, 0.2833], ["O", 0.8082, 0.9807, 0.3428], ["O", 0.1521, 0.3877, 0.9693], ["B", 0.3994, 0.2065, 0.9703], ["B", 0.839, 0.3575, 0.5285], ["O", 0.8711, 0.0373, 0.0052], ["B", 0.834, 0.7532, 0.8826], ["B", 0.44, 0.9428, 0.0123], ["O", 0.4411, 0.4228, 0.2432], ["O", 0.9713, 0.5575, 0.3736], ["O", 0.4039, 0.1698, 0.5017], ["B", 0.4536, 0.9241, 0.3745], ["B", 0.8328, 0.932, 0.4329], ["B", 0.3588, 0.2287, 0.5781], ["O", 0.8285, 0.0685, 0.1786], ["B", 0.8908, 0.538, 0.4471], ["Si", 0.2381, 0.111, 0.104], ["B", 0.8584, 0.8324, 0.7039], ["O", 0.4335, 0.8745, 0.2876], ["B", 0.6865, 0.0413, 0.754], ["O", 0.5979, 0.8721, 0.6009], ["O", 0.4918, 0.0166, 0.558], ["B", 0.4134, 0.8634, 0.1888], ["O", 0.239, 0.7407, 0.3135], ["O", 0.9705, 0.1046, 0.8592], ["O", 0.3473, 0.7835, 0.1597], ["O", 0.1525, 0.2741, 0.246], ["Si", 0.8252, 0.5524, 0.9528], ["O", 0.4776, 0.4468, 0.8918], ["B", 0.3627, 0.392, 0.318], ["O", 0.1498, 0.0808, 0.7395], ["B", 0.963, 0.0379, 0.9431], ["B", 0.1809, 0.9347, 0.5764], ["O", 0.7703, 0.7867, 0.668], ["B", 0.2476, 0.9119, 0.0298], ["B", 0.992, 0.6212, 0.2875], ["O", 0.4255, 0.4162, 0.7264], ["O", 0.2917, 0.1532, 0.2053], ["O", 0.7119, 0.5489, 0.0193], ["O", 0.2146, 0.8327, 0.5775], ["O", 0.114, 0.7408, 0.4578], ["O", 0.8466, 0.8909, 0.1235], ["O", 0.8823, 0.2777, 0.5828], ["O", 0.4112, 0.0209, 0.3971], ["B", 0.9262, 0.2819, 0.6748], ["O", 0.0581, 0.7075, 0.2897], ["O", 0.9441, 0.8729, 0.643], ["O", 0.9804, 0.2591, 0.1898], ["O", 0.3336, 0.46, 0.3946], ["O", 0.2536, 0.0117, 0.6001], ["Si", 0.6387, 0.4721, 0.097], ["B", 0.8961, 0.2506, 0.2617], ["O", 0.3169, 0.2948, 0.3169], ["O", 0.767, 0.0091, 0.7075], ["B", 0.5345, 0.9203, 0.5345], ["B", 0.7051, 0.5978, 0.5004], ["B", 0.1796, 0.7412, 0.538], ["O", 0.6747, 0.4213, 0.3376], ["O", 0.4642, 0.928, 0.1123], ["O", 0.5159, 0.8746, 0.4428], ["B", 0.9094, 0.3927, 0.8336], ["B", 0.4831, 0.3839, 0.9772], ["O", 0.6568, 0.6816, 0.5442], ["O", 0.2253, 0.9838, 0.1061], ["O", 0.743, 0.3423, 0.4878], ["O", 0.9246, 0.9599, 0.475], ["O", 0.0494, 0.977, 0.9632], ["O", 0.5634, 0.393, 0.0392], ["O", 0.8094, 0.608, 0.4582], ["O", 0.8791, 0.3461, 0.7473], ["O", 0.3456, 0.9099, 0.9775], ["B", 0.3978, 0.4413, 0.8254], ["B", 0.2551, 0.2406, 0.2558], ["O", 0.9224, 0.5694, 0.0239], ["O", 0.287, 0.1873, 0.6549], ["B", 0.9911, 0.586, 0.0976], ["O", 0.6035, 0.0833, 0.8003], ["O", 0.95, 0.5943, 0.1978], ["B", 0.2752, 0.7171, 0.2145], ["O", 0.8967, 0.4499, 0.5102], ["B", 0.8775, 0.8281, 0.0422], ["B", 0.2305, 0.0936, 0.6635], ["B", 0.201, 0.5789, 0.0905], ["B", 0.8476, 0.9971, 0.1045], ["O", 0.3159, 0.1404, 0.0018], ["O", 0.1203, 0.1636, 0.1053], ["O", 0.206, 0.6478, 0.5839], ["O", 0.7657, 0.8529, 0.4713], ["O", 0.462, 0.5889, 0.3229], ["B", 0.0655, 0.8762, 0.9992], ["O", 0.2679, 0.5191, 0.0287], ["B", 0.6894, 0.4208, 0.4408], ["O", 0.8061, 0.7886, 0.981], ["Si", 0.065, 0.1636, 0.7872]]}, "run_times": ["r²SCAN and HSE06 on the channel's crystal in our DFT code (4 atoms): 11 s on 16 vCPUs (Intel Xeon).", "melt, quench and vibrations of the glass with PET-MAD, 6 runs (130 atoms): 2,673 to 3,858 s each on 4 vCPUs (AMD EPYC).", "r²SCAN relaxation of the glass in our DFT code, 6 runs (130 atoms): 301 to 851 s each on 16 vCPUs (AMD EPYC).", "levels of the glass in our DFT code, once with HSE06 and twice with dielectric-dependent PBE0, 6 runs (130 atoms): 257 to 444 s each on 16 vCPUs (AMD EPYC).", "melt and quench of the insulator on the channel with PET-MAD, 10 runs (312 atoms): 668 to 2,491 s each on 16 vCPUs (AMD EPYC, Intel Xeon).", "r²SCAN relaxation of the stack in our DFT code, 10 runs (402 atoms): 448 to 689 s each on 16 vCPUs (AMD EPYC, Intel Xeon)."]}